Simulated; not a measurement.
{"material": "Pt(001) on TiSi₂(111) (C54 structure)", "family": "metal films on ceramics with which they would react", "design": {"metal": "Pt(001)", "substrate": "TiSi2(111)"}, "interface": "Pt(001) on TiSi₂(111) (C54 structure)", "metal_structure": "fcc", "model": "A clean film on a clean face, at 0 K. It is strained to a common cell with at least six of its atoms to a layer, and never to a smaller one or a multiple of that, even where the two lattices match, so it usually meets the face at many different sites. The work of adhesion is the work to part them, or twice the metal's surface energy if that is less. The contact angle follows from it by the Young–Dupré equation.", "method": "r²SCAN+rVV10 with PAW at 450 eV, in the DFT code. The learned potential PET-MAD searched for the face's reconstruction and the film's placing, and DFT relaxed the lowest that it found, with the ceramic's lower half held and the film's outer layers rigid. There is no dipole correction. Each material's crystal and surface energy, and an insulator's band edges, were calculated once beforehand, and aren't among this design's timed runs.", "check_against_measurements": {"summary": "This method failed its check. On 45 pairs that would react, changes in the work of adhesion were 1.3 J/m² from those of liquid drops, mostly read at second hand, where 0.45 was allowed and predicting none gives 0.94. Under half of the large changes had the right sign. The drops' works were divided by 0.78, for temperature. A real drop lies on the products of its reaction, while this film lies on the unreacted crystal. The angle was not scored, and the height and any barrier are unchecked.", "properties": {}}, "work_of_adhesion_J_per_m2": 4.68, "work_to_part_J_per_m2": 4.68, "work_to_part_before_sides_relax_J_per_m2": 5.8, "work_to_part_by_PET_MAD_J_per_m2": 4.11, "given_back_as_sides_relax_J_per_m2": {"film": 0.36, "ceramic": 0.76}, "contact_angle_degrees": 29, "metal_surface_energy_J_per_m2": 2.5, "ceramic_surface_energy_mean_of_both_faces_J_per_m2": 1.87, "first_layer_above_highest_ceramic_atom_angstrom": 0.8, "first_layer_to_nearest_ceramic_atom": {"Pt–Si": {"least_angstrom": 2.23, "mean_angstrom": 2.32, "film_atoms": 12, "film_atoms_near_the_least": 12, "near_means_within_angstrom": 0.35}, "Pt–Ti": {"least_angstrom": 2.67, "mean_angstrom": 2.9, "film_atoms": 12, "film_atoms_near_the_least": 10, "near_means_within_angstrom": 0.35}}, "in_the_top_angstrom_of_a_cell_of_the_bare_face": "2 Si and 1 Ti", "area_angstrom2": 89.8, "film_principal_strains": [0.0089, -0.0371], "angle_as_laid_between_film_shortest_in_plane_bond_and_face_shortest_repeat_degrees": 8.4, "k_mesh": [4, 2, 1], "crystals": ["TiSi₂ is indexed in Fddd, with a = 4.771 Å, b = 8.210 Å, c = 8.514 Å, as DFT relaxed it. It started from the Crystallography Open Database's entry 1532210, which PET-MAD relaxed first."], "structure_relaxed_by_PET_MAD": {"cell_angstrom": [[5.946, 4.73, 0.0], [-7.099, 9.46, 0.0], [0.0, 0.0, 28.79]], "elements": ["Si", "Si", "Si", "Si", "Si", "Si", "Si", "Si", "Ti", "Ti", "Ti", "Ti", "Ti", "Ti", "Ti", "Ti", "Si", "Si", "Si", "Si", "Si", "Si", "Si", "Si", "Si", "Si", "Si", "Si", "Si", "Si", "Si", "Si", "Ti", "Ti", "Ti", "Ti", "Ti", "Ti", "Ti", "Ti", "Si", "Si", "Si", "Si", "Si", "Si", "Si", "Si", "Si", "Si", "Si", "Si", "Si", "Si", "Si", "Si", "Ti", "Ti", "Ti", "Ti", "Ti", "Ti", "Ti", "Ti", "Si", "Si", "Si", "Si", "Si", "Si", "Si", "Si", "Pt", "Pt", "Pt", "Pt", "Pt", "Pt", "Pt", "Pt", "Pt", "Pt", "Pt", "Pt", "Pt", "Pt", "Pt", "Pt", "Pt", "Pt", "Pt", "Pt", "Pt", "Pt", "Pt", "Pt", "Pt", "Pt", "Pt", "Pt", "Pt", "Pt", "Pt", "Pt", "Pt", "Pt", "Pt", "Pt", "Pt", "Pt", "Pt", "Pt", "Pt", "Pt", "Pt", "Pt", "Pt", "Pt", "Pt", "Pt"], "positions_angstrom": [[-2.473, 7.371, 5.5], [-1.275, 12.101, 5.5], [1.076, 2.64, 5.5], [2.275, 7.37, 5.5], [-1.194, 5.444, 6.138], [0.004, 10.174, 6.138], [-4.743, 10.174, 6.138], [3.554, 5.444, 6.138], [-0.037, 7.714, 6.47], [-4.785, 7.714, 6.47], [3.512, 2.984, 6.47], [-1.236, 2.984, 6.47], [1.135, 4.938, 7.251], [-3.612, 4.938, 7.251], [-2.414, 9.668, 7.251], [-0.063, 0.208, 7.251], [-2.407, 7.145, 7.841], [-1.208, 11.876, 7.841], [1.142, 2.415, 7.841], [2.341, 7.145, 7.841], [-0.017, 9.083, 8.609], [-4.764, 9.083, 8.609], [3.533, 4.353, 8.609], [-1.215, 4.353, 8.609], [-0.093, 6.56, 8.888], [-4.841, 6.56, 8.888], [-3.642, 11.29, 8.888], [-1.292, 1.83, 8.888], [-2.45, 8.522, 9.843], [-1.252, 13.252, 9.843], [1.099, 3.791, 9.843], [2.298, 8.522, 9.843], [-2.42, 5.981, 10.164], [-1.221, 10.711, 10.164], [1.129, 1.25, 10.164], [2.328, 5.981, 10.164], [-0.03, 7.856, 11.082], [-4.784, 7.882, 11.078], [3.477, 3.184, 11.09], [-1.255, 3.159, 11.108], [-0.014, 5.322, 11.414], [1.183, 10.082, 11.411], [-3.594, 10.13, 11.393], [4.748, 5.358, 11.453], [-2.387, 7.278, 12.331], [-1.19, 12.077, 12.281], [1.169, 2.568, 12.406], [2.388, 7.285, 12.4], [-2.455, 4.806, 12.672], [-1.318, 9.542, 12.439], [-6.01, 9.52, 12.611], [2.3, 4.775, 12.715], [0.007, 6.684, 13.424], [-4.871, 6.683, 13.479], [-3.645, 11.472, 13.524], [-1.271, 2.051, 13.531], [1.146, 8.912, 14.007], [-3.618, 8.93, 13.826], [4.731, 4.214, 13.936], [0.001, 4.219, 14.079], [-2.643, 6.225, 14.833], [-1.281, 10.845, 14.544], [1.299, 1.267, 14.822], [2.328, 6.107, 14.895], [-1.346, 8.352, 14.675], [-5.936, 8.198, 15.072], [2.359, 3.483, 15.305], [-2.458, 3.653, 15.156], [-0.165, 6.406, 15.757], [-6.008, 4.756, 16.444], [-2.686, 9.746, 16.281], [-0.983, 1.252, 15.802], [3.616, 4.519, 17.035], [6.49, 7.156, 17.148], [3.785, 7.239, 17.304], [1.24, 7.704, 17.105], [6.986, 9.692, 17.129], [4.319, 9.766, 17.013], [1.812, 10.489, 17.231], [-1.184, 11.331, 17.192], [4.316, 12.515, 17.187], [1.615, 13.057, 16.827], [6.275, 4.486, 17.169], [9.052, 6.64, 17.197], [4.742, 3.078, 19.315], [7.737, 5.404, 19.306], [5.047, 5.802, 19.316], [2.348, 6.16, 19.322], [8.019, 8.169, 19.299], [5.36, 8.556, 19.318], [2.693, 8.928, 19.311], [0.0, 9.344, 19.234], [5.637, 11.277, 19.29], [2.969, 11.714, 19.366], [0.342, 12.149, 19.275], [3.298, 14.468, 19.168], [3.558, 4.621, 21.327], [6.531, 6.986, 21.327], [3.861, 7.38, 21.327], [1.191, 7.774, 21.327], [6.834, 9.745, 21.327], [4.164, 10.139, 21.327], [1.495, 10.533, 21.327], [-1.175, 10.928, 21.327], [4.468, 12.899, 21.327], [1.798, 13.293, 21.327], [6.227, 4.226, 21.327], [9.2, 6.592, 21.327], [4.741, 3.044, 23.29], [7.714, 5.409, 23.29], [5.044, 5.803, 23.29], [2.374, 6.197, 23.29], [8.017, 8.168, 23.29], [5.348, 8.562, 23.29], [2.678, 8.957, 23.29], [0.008, 9.351, 23.29], [5.651, 11.322, 23.29], [2.981, 11.716, 23.29], [0.312, 12.11, 23.29], [3.285, 14.475, 23.29]]}, "structure_relaxed_by_DFT": {"cell_angstrom": [[5.946, 4.73, 0.0], [-7.099, 9.46, 0.0], [0.0, 0.0, 28.79]], "elements": ["Si", "Si", "Si", "Si", "Si", "Si", "Si", "Si", "Ti", "Ti", "Ti", "Ti", "Ti", "Ti", "Ti", "Ti", "Si", "Si", "Si", "Si", "Si", "Si", "Si", "Si", "Si", "Si", "Si", "Si", "Si", "Si", "Si", "Si", "Ti", "Ti", "Ti", "Ti", "Ti", "Ti", "Ti", "Ti", "Si", "Si", "Si", "Si", "Si", "Si", "Si", "Si", "Si", "Si", "Si", "Si", "Si", "Si", "Si", "Si", "Ti", "Ti", "Ti", "Ti", "Ti", "Ti", "Ti", "Ti", "Si", "Si", "Si", "Si", "Si", "Si", "Si", "Si", "Pt", "Pt", "Pt", "Pt", "Pt", "Pt", "Pt", "Pt", "Pt", "Pt", "Pt", "Pt", "Pt", "Pt", "Pt", "Pt", "Pt", "Pt", "Pt", "Pt", "Pt", "Pt", "Pt", "Pt", "Pt", "Pt", "Pt", "Pt", "Pt", "Pt", "Pt", "Pt", "Pt", "Pt", "Pt", "Pt", "Pt", "Pt", "Pt", "Pt", "Pt", "Pt", "Pt", "Pt", "Pt", "Pt", "Pt", "Pt"], "positions_angstrom": [[-2.473, 7.371, 5.5], [-1.275, 12.101, 5.5], [1.076, 2.64, 5.5], [2.275, 7.37, 5.5], [-1.194, 5.444, 6.138], [0.004, 10.174, 6.138], [-4.743, 10.174, 6.138], [3.554, 5.444, 6.138], [-0.037, 7.714, 6.47], [-4.785, 7.714, 6.47], [3.512, 2.984, 6.47], [-1.236, 2.984, 6.47], [1.135, 4.938, 7.251], [-3.612, 4.938, 7.251], [-2.414, 9.668, 7.251], [-0.063, 0.208, 7.251], [-2.407, 7.145, 7.841], [-1.208, 11.876, 7.841], [1.142, 2.415, 7.841], [2.341, 7.145, 7.841], [-0.017, 9.083, 8.609], [-4.764, 9.083, 8.609], [3.533, 4.353, 8.609], [-1.215, 4.353, 8.609], [-0.093, 6.56, 8.888], [-4.841, 6.56, 8.888], [-3.642, 11.29, 8.888], [-1.292, 1.83, 8.888], [-2.45, 8.522, 9.843], [-1.252, 13.252, 9.843], [1.099, 3.791, 9.843], [2.298, 8.522, 9.843], [-2.42, 5.981, 10.164], [-1.221, 10.711, 10.164], [1.129, 1.25, 10.164], [2.328, 5.981, 10.164], [-0.053, 7.86, 11.065], [-4.799, 7.899, 11.078], [3.463, 3.193, 11.088], [-1.276, 3.167, 11.101], [-0.044, 5.332, 11.411], [1.173, 10.087, 11.4], [-3.603, 10.144, 11.407], [4.731, 5.373, 11.459], [-2.435, 7.292, 12.315], [-1.214, 12.093, 12.273], [1.136, 2.564, 12.385], [2.378, 7.287, 12.38], [-2.467, 4.824, 12.689], [-1.3, 9.548, 12.436], [-6.016, 9.521, 12.633], [2.294, 4.768, 12.737], [0.058, 6.666, 13.44], [-4.894, 6.672, 13.494], [-3.657, 11.463, 13.559], [-1.263, 2.034, 13.559], [1.142, 8.898, 13.955], [-3.65, 8.916, 13.82], [4.702, 4.199, 13.927], [-0.017, 4.199, 14.036], [-2.713, 6.207, 14.887], [-1.283, 10.857, 14.531], [1.272, 1.263, 14.848], [2.304, 6.099, 14.915], [-1.346, 8.316, 14.62], [-5.95, 8.194, 15.111], [2.33, 3.475, 15.341], [-2.436, 3.654, 15.156], [-0.236, 6.345, 15.774], [-5.995, 4.694, 16.346], [-2.751, 9.762, 16.169], [-1.012, 1.186, 15.818], [3.563, 4.502, 17.068], [6.489, 7.059, 17.191], [3.77, 7.222, 17.28], [1.194, 7.644, 17.122], [6.903, 9.603, 17.086], [4.219, 9.787, 17.086], [1.717, 10.498, 17.258], [-1.189, 11.218, 17.216], [4.29, 12.547, 17.174], [1.618, 13.076, 16.867], [6.233, 4.401, 17.181], [9.068, 6.623, 17.236], [4.736, 3.056, 19.308], [7.721, 5.394, 19.308], [5.026, 5.783, 19.312], [2.323, 6.145, 19.302], [8.006, 8.164, 19.292], [5.348, 8.542, 19.304], [2.674, 8.903, 19.303], [-0.013, 9.329, 19.258], [5.619, 11.267, 19.285], [2.957, 11.696, 19.351], [0.331, 12.137, 19.264], [3.28, 14.429, 19.185], [3.542, 4.611, 21.296], [6.516, 6.976, 21.296], [3.846, 7.371, 21.296], [1.176, 7.765, 21.296], [6.819, 9.736, 21.296], [4.149, 10.13, 21.296], [1.48, 10.524, 21.296], [-1.19, 10.918, 21.296], [4.453, 12.889, 21.296], [1.783, 13.284, 21.296], [6.212, 4.217, 21.296], [9.185, 6.582, 21.296], [4.726, 3.035, 23.259], [7.699, 5.4, 23.259], [5.029, 5.794, 23.259], [2.359, 6.188, 23.259], [8.002, 8.159, 23.259], [5.332, 8.553, 23.259], [2.663, 8.947, 23.259], [-0.007, 9.342, 23.259], [5.636, 11.312, 23.259], [2.966, 11.707, 23.259], [0.297, 12.101, 23.259], [3.27, 14.466, 23.259]]}, "notes_on_the_results": {"warnings": ["The ceramic's top, from which the height is taken, is at its highest Si, and 0.60 Å above the bare face's. Of the atoms in its outer 1 Å, 3 of 8 Si have risen by 0.24 to 0.60 Å, 2 of 4 Ti have risen by 0.11 to 0.14 Å, 1 of 8 Si has sunk by 0.48 Å and 1 of 4 Ti has sunk by 0.25 Å. The rest have kept their heights within 0.1 Å.", "Relaxed from where they part, the two sides would give 5.09 J/m². The work to part is less, since a side lies lower when it's relaxed as it was first made.", "The ceramic itself would cleave for less than the work of adhesion, at 3.74 J/m².", "By PET-MAD's energies of known phases, these two would react, by 0.66 eV an atom. This is their contact before any new phase has grown."]}, "run_times": ["search of a film's placings with PET-MAD (120 atoms): 135 s on 16 vCPUs (AMD EPYC).", "r²SCAN+rVV10 relaxation of a slab, 5 runs (48 to 120 atoms): 57 to 769 s each on 16 vCPUs (Intel Xeon)."]}